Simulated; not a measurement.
{"formula": "ThOTe", "space_group": "P4/nmm", "property": "relaxed structure and ground state", "method": {"name": "rev-vdW-DF2", "program": "VASP 6.6.1", "in_general": "The crystal is relaxed with density functional theory in VASP, a plane-wave PAW code, using rev-vdW-DF2, a nonlocal van der Waals functional, with spin. DFT starts from a learned potential's guess (PET-MAD or PET-OMat) where that lies near the starting structure, and from the starting structure too where the guess goes far. A few collinear magnetic orders are tried wherever a moment survives, and the relaxation keeps the starting symmetry unless such an order lowers it. All this is at 0 K, for perfectly ordered crystals, without zero-point energy, spin–orbit coupling or a Hubbard U. VASP gives the energies, forces and stresses, and our own optimiser moves the atoms and the cell, with the stress corrected for the finite cutoff.", "as_run": ["These runs have the PAW file Te_sv_GW, which has Te's 4s, 4p and 4d shells in the valence, though most of our runs in VASP freeze those."], "caveats": ["Spin–orbit coupling, which is left out, may narrow or close this gap. In our tests on 257 tellurides, pooled over methods from PBE and r²SCAN to hybrids and G₀W₀, it took 0.2 eV off the gap in the median, and up to 0.6."]}, "notes": ["Thorium has no stable isotope, so this crystal is radioactive."], "structure": {"origin_choice": 2, "cell": {"a": 4.134, "c": 7.597}, "sites": [["Th", "2c", 0.25, 0.25, 0.1685], ["O", "2a", 0.75, 0.25, 0], ["Te", "2c", 0.25, 0.25, 0.6356]], "relaxed_in": "rev-vdW-DF2", "starting_structure": "a measured one from the Crystallography Open Database", "before_relaxation": {"space_group": "P4/nmm", "origin_choice": 2, "cell": {"a": 4.128, "c": 7.558}, "sites": [["Th", "2c", 0.25, 0.25, 0.1708], ["O", "2a", 0.75, 0.25, 0], ["Te", "2c", 0.25, 0.25, 0.6348]]}}, "values": {"volume_Å3_per_atom": 21.64, "density_g_per_cm3": 9.61, "formation_energy_eV_per_atom": -2.744, "band_gap_eV": 0.26, "least_direct_gap_eV": 0.26, "magnetic_order": "none"}, "measured": ["Measured at an unlisted temperature: a = 4.128 Å and c = 7.558 Å (Beck and Dausch, Zeitschrift für anorganische und allgemeine Chemie 571, 162, 1989; COD 1539644). The relaxed volume is 0.8% larger. In the measured cell, the relaxed fractional coordinates put every atom within 0.02 Å of its measured place."], "notes_on_the_results": {"notes": ["Relaxed ThOTe: space group P4/nmm, 6 atoms in the primitive cell, 21.64 Å³ per atom, 9.61 g/cm³", "Neighbours: Th has 4 O at 2.43 Å and 5 Te (4 at 3.28 and 1 at 3.55 Å) [1 more Te at 4.05 Å]. O has 4 Th at 2.43 Å. Te has 5 Th (4 at 3.28 and 1 at 3.55 Å). The shortest Th–Th distance is 3.89 Å.", "DFT ends in this structure both from the starting structure and from a learned potential's guess.", "Formation energy: −2.744 eV per atom, from fcc Th (space group Fm-3m), O₂ molecules and trigonal Te (space group P3_121).", "Magnetism: no moments survive from a start with parallel spins.", "Band gap (rev-vdW-DF2): 0.26 eV, direct, at Γ. Spin–orbit coupling, which is left out, may narrow or close this gap. In our tests on 257 tellurides, pooled over methods from PBE and r²SCAN to hybrids and G₀W₀, it took 0.2 eV off the gap in the median, and up to 0.6.", "These runs have the PAW file Te_sv_GW, which has Te's 4s, 4p and 4d shells in the valence, though most of our runs in VASP freeze those."]}, "run_times": {"this_calculation": ["VASP, rev-vdW-DF2 single point, 5 runs (6 atoms): from 44 s (75 k-points, spin-polarised, light settings) to 2.9 min (144 k-points) on 16 vCPUs (AMD EPYC), summing to 7.6 min.", "The learned potential PET-OMat, finite-difference Hessian to precondition DFT's relaxation, 3 runs (6 atoms): 7 to 9 s each on 4 vCPUs, summing to 24 s.", "VASP, rev-vdW-DF2 relaxation, 3 runs (6 atoms): from 1.8 min (75 k-points, 3 steps) to 7.5 min (64 k-points, 10 steps) on 16 vCPUs (AMD EPYC), summing to 11 min.", "VASP, rev-vdW-DF2 single point with band energies (6 atoms, 150 k-points, bands at 111 k-points): 99 s on 16 vCPUs (AMD EPYC).", "Together these used 5.5 vCPU-hours."]}}